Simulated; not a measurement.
{"formula": "Lu2Ni21B6", "space_group": "Fm-3m", "property": "orbital make-up of the electronic states", "method": {"name": "r²SCAN, with Löwdin's projections of the states", "program": "our DFT code", "known_error": "In our tests on 61 crystals, our DFT code and VASP agreed within 0.05 eV on a centre and 1 point on a share nine times in ten, but another choice of orbitals often changes a share by 10 to 60% of itself, and typically moves a centre by 0.1 eV, or by 0.3 for an early metal's d and 0.7 for a metal's p."}, "notes": ["Our DFT code projects the states on free atoms' orbitals, made orthogonal by Löwdin's method, and our own script averages over energy, so counts and shares are approximate.", "A shell's centre is the mean energy of the middle 80% of its filled states, over all its element's atoms, and its marks are the means around their 10% and 90% points. Its count includes its share of the bonds, so a formally empty shell has one too.", "Energies are from the Fermi level, and states are counted down to −12 eV, or −17 for Lu 5d and B 2p. A shell may have gaps between its marks, so its centre is a mean and needn't be a level. Weight in a distant band can pull a mark far out, and the centre too.", "Densities of states are of both spins, and are converged to about 5%, except beside narrow peaks and in dips. Those at the Fermi level are averaged over about 0.1 eV, so beside a steep edge they take in its tail.", "The rest of the states lies in shells that aren't named, such as most elements' outer s, or in no orbital, as between the atoms. Most metals' empty p shells aren't projected on, so their neighbours' counts and shares take in part of that weight.", "The d shell of Lu is wide enough to take in part of the neighbours' states, so its weight in the filled states and at the Fermi level can be too high.", "r²SCAN puts Lu's filled 4f levels too high, so their centre is too shallow.", "These states are calculated without spin–orbit coupling, which would split Lu 4f."], "caution": "The crystal's structure or ground state is in some doubt; see the notes after the results.", "values": {"filled_shells": {"Lu 5d": {"electrons_per_atom": 2.5, "centre_eV": -3.14, "lower_mark_eV": -6.4, "upper_mark_eV": -1.2}, "Lu 4f": {"electrons_per_atom": 14.0, "centre_eV": -3.94, "lower_mark_eV": -4.0, "upper_mark_eV": -3.7}, "Ni 3d": {"electrons_per_atom": 8.8, "centre_eV": -2.1, "lower_mark_eV": -4.1, "upper_mark_eV": -0.6}, "B 2p": {"electrons_per_atom": 2.8, "centre_eV": -4.75, "lower_mark_eV": -6.5, "upper_mark_eV": -2.2}}, "states_at_the_fermi_level_per_eV_per_atom": 0.51, "mean_states_per_eV_per_atom_in_ranges_from_the_fermi_level": {"−1.5 to 0 eV": 1.65, "−0.3 to 0 eV": 0.75, "0 to 0.3 eV": 0.56, "0 to 1.5 eV": 0.33}, "shares_at_the_fermi_level_percent": {"Ni 3d": 80, "B 2p": 7, "Lu 5d": 3, "the rest": 9}, "states_at_the_fermi_level_per_eV_per_atom_of_its_element": {"Lu 5d": 0.2, "Lu 4f": 0.003, "Ni 3d": 0.57, "B 2p": 0.18}}, "structure": {"cell": {"a": 10.539}, "sites": [["Lu", "8c", 0.25, 0.25, 0.25], ["Ni", "4a", 0, 0, 0], ["Ni", "32f", 0.3873, 0.3873, 0.3873], ["Ni", "48h", 0, 0.1686, 0.1686], ["B", "24e", 0.2706, 0, 0]], "relaxed_in": "r²SCAN", "starting_structure": "a calculated one from the Materials Project"}, "ground_state": {"method": "r²SCAN", "program": "our DFT code", "energy_above_hull_meV_per_atom": 0, "magnetic_order": "ferromagnetic"}, "notes_on_the_results": {"notes": ["Within 1.5 eV of the Fermi level the density of states, per eV and atom and averaged over about 0.1 eV, is highest (2.91) at −1.20 eV. It stays above half of that from −2.08 to −0.93 eV, which reaches beyond those 1.5 eV. Within 1.5 eV of the Fermi level it is lowest (0.12) at +1.25 eV.", "The remaining notes are on the crystal's structure and ground state.", "DFT often gives a metal weak moments that the real one lacks, so this one's may not be real."]}, "run_times": {"this_property": ["Our DFT code, r²SCAN single point with density of states, 2 runs (29 atoms, 11×11×11 k-mesh for the density of states, spin-polarised): 2.9 min (6×6×6 k-mesh) and 4.4 min (9×9×9 k-mesh) on 16 vCPUs (Intel Xeon)."]}}